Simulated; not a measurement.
{"material": "amorphous SiO₂/largely crystalline HfO₂ with an oxide layer of 75% Mo and 25% La", "family": "dipole layers between amorphous silica and largely crystalline hafnia", "design": {"dopant": "Mo", "codopant": "La", "share": 25}, "added_cations_1e14_per_cm2": {"La": 1.81, "Mo": 5.44}, "method": "Learned potentials made this structure. NEP89 quenched the two films, and PET-MAD relaxed them, and then, with every mass set to 25 u, melted the middle of the stack at 5000 K, held it at 3200 K for 4.5 ps, cooled it to 1400 K in 9 ps and then to 100 K, and relaxed it. r²SCAN at 500 eV (PAW, Γ point, dipole correction) then relaxed it for up to 12 steps, towards 0.12 eV/Å. Atoms tagged 0 stayed where the potentials put them, and those tagged 2 moved as one body. The undoped stacks' and crystalline oxides' values were calculated beforehand in the DFT code, with the same PAW files. A threshold shift is the vacuum step of a blank, which is the same stack with a layer of HfO₂, less this stack's.", "check_against_measurements": "This method missed its check: for six elements, differences between mean shifts were 0.32 V off, where 0.25 was allowed and predicting no change gives 0.44. That supports a large change's direction, and not its size. The other quantities are unchecked. No measured shift was compared for Mo.", "limits": "There is no silicon channel, gate metal or fixed charge, and the layer was put at the interface by hand. The potentials have no explicit long-range electrostatics. PET-MAD's energies favour large dipoles more than r²SCAN's do, so it probably exaggerates differences between layers. The slab's free faces can set its gap. The melt's height is fixed by an assumed volume for each oxide, which the added thickness mostly repeats.", "note": "This is one small glass. Its step scatters from glass to glass by 0.6 to 1.2 V, depending on the layer, so only the mean of many is a prediction. A state's shares are as the DFT code divides it among the atoms, and another division would give other shares.", "zero_of_the_shifts": "The blank only adds HfO₂ to HfO₂, which should shift nothing, yet its vacuum step lies 0.26 ± 0.05 V from that of the stack with no layer, for an unknown cause. So the zero of these shifts is unsure by about that much, and those from the blank were mostly more negative than the measured ones.", "threshold_shift_of_all_cells_V": {"mean": -0.326, "standard_error": 0.084, "cells": 125, "mean_from_the_stack_with_no_layer": -0.053}, "r2SCAN": {"vacuum_step_hafnia_less_silica_eV": -0.637, "slab_gap_eV": 2.585, "highest_filled_state_shares": {"O": 0.95, "Si": 0.0, "Hf": 0.04, "La": 0.0, "Mo": 0.0}, "lowest_empty_state_shares": {"O": 0.41, "Si": 0.02, "Hf": 0.01, "La": 0.0, "Mo": 0.57}, "threshold_shift_V": -0.701, "largest_force_left_eV_per_angstrom": 0.057, "dopants": {"La": {"effective_coordination_number": 5.79, "oxygen_bond_angstrom": 2.471, "share_of_its_oxygens_on_Si": 0.45, "share_of_its_oxygens_on_Hf": 0.36}, "Mo": {"effective_coordination_number": 4.09, "oxygen_bond_angstrom": 1.79, "share_of_its_oxygens_on_Si": 0.15, "share_of_its_oxygens_on_Hf": 0.58}}, "Si_O_Si_bridges": 42, "oxygens_on_one_Si": 12, "O_O_bonds": 0}, "structure_from_the_learned_potentials": {"cell_angstrom": [10.5, 10.5, 31.0], "elements": "O Si O O O O Si O O O Si O O O Si O O Si O Si O Si O O O Si O Si Si O Si Si O O O O Si O O O O O Si O O O O O Si Si Si Si O O O O O O O O Si O O Si Si Si O O Si O Si O Hf O O O Hf Hf Hf O O O Hf Hf O O O Hf Hf O O Hf O O O O Hf O O Hf Hf Hf O O O O O O Hf O Hf O O O O O Hf O Hf Hf O Hf O Hf O O O O O O Hf O Hf O O O O O Hf Hf O O O O La Mo O Mo Mo O O O Mo O O O O O O O La Mo O Mo O O O O O O O O O", "tags": "10101111011001011011101010001011110111000010000100101010010000010110110022222221112212211212111112211222112221112121212121212121221122121211121111111111111111111111111111111", "positions_angstrom": [[7.044, 1.354, 11.683], [9.276, 6.598, 9.004], [2.292, 4.166, 13.364], [2.996, 5.014, 5.287], [6.971, 4.951, 11.951], [0.741, 8.646, 11.691], [8.564, 5.174, 11.547], [3.082, 0.978, 16.655], [1.563, 6.036, 7.018], [8.527, 6.286, 10.378], [5.047, 4.343, 18.37], [9.256, 2.443, 7.572], [2.486, 1.594, 9.012], [5.854, 7.364, 11.584], [8.118, 1.306, 7.461], [10.497, 2.958, 13.842], [10.431, 0.268, 10.09], [5.619, 5.34, 8.558], [4.964, 1.157, 10.237], [3.465, 0.64, 9.951], [9.245, 5.867, 12.827], [3.418, 9.474, 7.541], [2.641, 0.313, 11.324], [8.483, 7.932, 8.486], [1.906, 6.701, 12.932], [4.455, 5.193, 5.99], [5.246, 6.572, 5.628], [1.819, 4.564, 6.355], [6.704, 8.735, 11.739], [4.248, 5.209, 7.648], [1.442, 2.766, 13.167], [0.656, 3.77, 10.507], [4.175, 5.498, 12.28], [9.592, 4.034, 10.995], [0.328, 7.123, 8.951], [5.981, 9.713, 12.834], [6.548, 0.769, 13.169], [1.723, 4.954, 10.943], [0.644, 3.569, 8.859], [4.739, 2.2, 7.704], [10.146, 8.079, 6.576], [4.772, 8.794, 6.965], [1.131, 8.074, 13.24], [6.522, 4.073, 8.039], [7.016, 1.912, 6.427], [3.622, 9.763, 9.144], [6.17, 6.789, 8.086], [6.763, 9.62, 10.369], [5.922, 2.996, 6.948], [5.887, 7.631, 6.713], [6.56, 0.755, 10.233], [8.675, 8.676, 7.06], [9.449, 4.437, 17.489], [8.685, 10.321, 7.109], [1.176, 2.535, 11.511], [0.257, 4.085, 6.251], [2.465, 3.141, 6.876], [2.024, 9.173, 13.926], [2.119, 8.528, 7.394], [7.323, 1.287, 8.875], [10.026, 3.853, 7.705], [3.101, 0.407, 6.808], [5.366, 3.873, 5.688], [5.593, 5.77, 11.535], [0.922, 7.451, 7.457], [8.802, 7.31, 13.428], [5.18, 5.087, 15.073], [9.201, 5.213, 8.105], [2.547, 5.375, 12.309], [5.252, 5.235, 10.074], [3.167, 1.871, 7.556], [7.318, 8.254, 6.222], [9.738, 2.412, 24.183], [8.383, 9.415, 25.644], [3.133, 5.911, 25.654], [8.383, 5.911, 25.645], [9.751, 5.91, 24.177], [7.082, 4.159, 25.283], [9.751, 9.413, 24.175], [1.474, 2.841, 17.781], [6.522, 4.297, 17.511], [8.358, 2.825, 15.561], [1.836, 7.661, 25.284], [7.088, 7.662, 25.275], [7.481, 2.733, 21.251], [8.325, 0.675, 23.693], [5.933, 2.414, 25.712], [1.298, 0.821, 17.796], [3.24, 0.66, 21.299], [3.075, 4.154, 23.702], [2.463, 2.464, 21.39], [1.828, 0.663, 25.291], [0.821, 7.89, 20.112], [8.54, 0.454, 20.658], [6.013, 7.733, 19.525], [3.587, 7.647, 20.198], [9.593, 1.391, 14.633], [0.681, 2.412, 25.713], [5.604, 4.159, 23.899], [5.416, 7.694, 21.371], [4.562, 7.648, 18.282], [4.499, 5.912, 24.181], [0.355, 4.159, 23.9], [5.943, 5.917, 25.703], [4.789, 9.51, 17.458], [5.068, 2.356, 22.136], [3.087, 7.664, 23.699], [5.603, 0.666, 23.899], [4.487, 2.413, 24.19], [1.656, 9.876, 21.439], [6.786, 0.648, 21.616], [8.838, 8.129, 19.956], [5.944, 9.41, 25.705], [0.199, 3.888, 19.949], [5.614, 7.663, 23.887], [0.251, 1.13, 19.569], [7.082, 0.664, 25.282], [4.753, 5.853, 22.121], [4.498, 9.413, 24.183], [9.328, 2.387, 20.377], [3.124, 2.414, 25.672], [4.605, 0.802, 18.219], [8.326, 4.153, 23.695], [1.242, 3.933, 21.725], [0.692, 5.915, 25.708], [9.636, 6.238, 21.999], [3.132, 9.415, 25.655], [4.282, 9.382, 22.079], [0.355, 0.666, 23.9], [3.074, 0.675, 23.704], [2.209, 7.727, 21.599], [5.369, 0.631, 20.159], [1.83, 4.159, 25.29], [8.375, 2.414, 25.662], [10.179, 2.596, 22.138], [0.366, 7.662, 23.89], [8.46, 2.248, 18.446], [8.338, 7.664, 23.69], [10.345, 9.781, 20.354], [6.021, 4.106, 21.733], [1.44, 4.849, 16.275], [0.691, 9.409, 25.706], [4.332, 2.97, 17.885], [7.106, 6.343, 21.543], [3.818, 10.254, 14.704], [0.796, 10.458, 11.49], [10.186, 7.922, 13.986], [5.91, 6.676, 15.203], [0.989, 7.658, 18.161], [7.626, 6.983, 14.505], [1.789, 5.84, 21.814], [6.089, 7.105, 16.871], [7.524, 2.832, 17.107], [0.456, 9.492, 18.302], [9.663, 9.068, 22.134], [10.36, 0.46, 12.89], [7.857, 0.609, 14.095], [2.55, 7.92, 17.383], [0.057, 0.832, 16.212], [5.294, 1.408, 13.927], [3.194, 3.348, 15.776], [8.503, 7.547, 21.572], [2.355, 1.752, 14.008], [0.635, 4.467, 17.821], [6.318, 1.561, 17.006], [1.352, 5.86, 18.772], [10.318, 7.199, 17.035], [4.774, 7.824, 14.59], [2.903, 0.533, 19.259], [5.459, 4.292, 19.902], [6.951, 9.067, 21.822], [4.216, 5.623, 17.915], [8.17, 8.321, 12.319]]}, "structure_after_r2SCAN": {"cell_angstrom": [10.5, 10.5, 31.0], "elements": "O Si O O O O Si O O O Si O O O Si O O Si O Si O Si O O O Si O Si Si O Si Si O O O O Si O O O O O Si O O O O O Si Si Si Si O O O O O O O O Si O O Si Si Si O O Si O Si O Hf O O O Hf Hf Hf O O O Hf Hf O O O Hf Hf O O Hf O O O O Hf O O Hf Hf Hf O O O O O O Hf O Hf O O O O O Hf O Hf Hf O Hf O Hf O O O O O O Hf O Hf O O O O O Hf Hf O O O O La Mo O Mo Mo O O O Mo O O O O O O O La Mo O Mo O O O O O O O O O", "tags": "10101111011001011011101010001011110111000010000100101010010000010110110022222221112212211212111112211222112221112121212121212121221122121211121111111111111111111111111111111", "positions_angstrom": [[7.052, 1.4, 11.659], [9.276, 6.598, 9.004], [2.294, 4.327, 13.335], [2.996, 5.014, 5.287], [6.992, 4.963, 11.957], [0.661, 8.765, 11.697], [8.583, 5.208, 11.569], [3.029, 1.404, 16.676], [1.563, 6.036, 7.018], [8.536, 6.301, 10.38], [5.02, 4.746, 18.343], [9.256, 2.443, 7.572], [2.486, 1.594, 9.012], [5.941, 7.394, 11.586], [8.118, 1.306, 7.461], [10.496, 3.182, 13.778], [10.417, 0.421, 10.164], [5.619, 5.34, 8.558], [4.962, 1.156, 10.23], [3.46, 0.64, 9.96], [9.243, 5.918, 12.846], [3.418, 9.474, 7.541], [2.64, 0.343, 11.334], [8.483, 7.932, 8.486], [1.949, 6.852, 12.845], [4.455, 5.193, 5.99], [5.246, 6.572, 5.628], [1.819, 4.564, 6.355], [6.788, 8.773, 11.727], [4.248, 5.209, 7.648], [1.453, 2.92, 13.16], [0.684, 3.834, 10.5], [4.193, 5.597, 12.244], [9.628, 4.086, 11.003], [0.328, 7.123, 8.951], [6.108, 9.745, 12.834], [6.575, 0.819, 13.155], [1.745, 5.044, 10.894], [0.644, 3.569, 8.859], [4.739, 2.2, 7.704], [10.146, 8.079, 6.576], [4.772, 8.794, 6.965], [1.136, 8.189, 13.219], [6.522, 4.073, 8.039], [7.016, 1.912, 6.427], [3.622, 9.763, 9.144], [6.17, 6.789, 8.086], [6.789, 9.642, 10.348], [5.922, 2.996, 6.948], [5.887, 7.631, 6.713], [6.563, 0.77, 10.233], [8.675, 8.676, 7.06], [9.358, 4.836, 17.455], [8.685, 10.321, 7.109], [1.237, 2.629, 11.51], [0.257, 4.085, 6.251], [2.465, 3.141, 6.876], [2.003, 9.335, 13.856], [2.119, 8.528, 7.394], [7.323, 1.287, 8.875], [10.026, 3.853, 7.705], [3.101, 0.407, 6.808], [5.366, 3.873, 5.688], [5.636, 5.81, 11.534], [0.922, 7.451, 7.457], [8.833, 7.38, 13.427], [5.132, 5.373, 15.102], [9.201, 5.213, 8.105], [2.567, 5.503, 12.254], [5.288, 5.256, 10.078], [3.167, 1.871, 7.556], [7.318, 8.254, 6.222], [9.649, 2.862, 24.153], [8.294, 9.866, 25.613], [3.044, 6.361, 25.623], [8.294, 6.361, 25.614], [9.662, 6.36, 24.146], [6.993, 4.609, 25.252], [9.662, 9.863, 24.144], [1.409, 3.304, 17.774], [6.488, 4.667, 17.486], [8.319, 3.147, 15.501], [1.747, 8.111, 25.253], [6.999, 8.112, 25.244], [7.401, 3.189, 21.218], [8.236, 1.126, 23.663], [5.844, 2.864, 25.681], [1.259, 1.275, 17.837], [3.158, 1.116, 21.301], [2.986, 4.604, 23.672], [2.35, 2.907, 21.373], [1.74, 1.114, 25.26], [0.748, 8.3, 20.107], [8.496, 0.913, 20.661], [5.944, 8.184, 19.475], [3.516, 8.078, 20.145], [9.552, 1.682, 14.644], [0.592, 2.862, 25.682], [5.515, 4.609, 23.868], [5.355, 8.148, 21.322], [4.49, 8.049, 18.238], [4.41, 6.362, 24.15], [0.266, 4.609, 23.87], [5.854, 6.367, 25.673], [4.699, 9.91, 17.387], [4.96, 2.796, 22.096], [2.998, 8.114, 23.668], [5.514, 1.116, 23.868], [4.398, 2.863, 24.159], [1.578, 10.323, 21.412], [6.738, 1.092, 21.595], [8.768, 8.584, 19.936], [5.855, 9.86, 25.674], [0.106, 4.346, 19.92], [5.525, 8.113, 23.856], [0.192, 1.581, 19.571], [6.993, 1.114, 25.252], [4.68, 6.31, 22.087], [4.409, 9.863, 24.152], [9.248, 2.85, 20.345], [3.036, 2.865, 25.641], [4.57, 1.203, 18.211], [8.237, 4.603, 23.664], [1.152, 4.395, 21.702], [0.603, 6.365, 25.677], [9.568, 6.676, 21.972], [3.043, 9.865, 25.624], [4.185, 9.813, 22.039], [0.266, 1.116, 23.869], [2.985, 1.125, 23.674], [2.158, 8.17, 21.573], [5.36, 1.059, 20.107], [1.741, 4.609, 25.259], [8.286, 2.864, 25.632], [10.092, 3.053, 22.107], [0.276, 8.112, 23.86], [8.425, 2.597, 18.395], [8.249, 8.114, 23.659], [10.269, 10.227, 20.339], [5.934, 4.539, 21.716], [1.344, 5.273, 16.222], [0.602, 9.859, 25.676], [4.281, 3.366, 17.912], [7.034, 6.812, 21.503], [3.736, 10.496, 14.797], [0.781, 10.578, 11.557], [10.225, 7.954, 14.005], [5.87, 6.963, 15.188], [0.933, 8.087, 18.182], [7.599, 7.144, 14.465], [1.722, 6.293, 21.789], [6.035, 7.491, 16.83], [7.495, 3.202, 17.063], [0.459, 9.931, 18.31], [9.591, 9.507, 22.11], [10.404, 0.65, 12.966], [7.876, 0.784, 14.103], [2.479, 8.307, 17.341], [0.037, 1.228, 16.231], [5.288, 1.435, 13.87], [3.088, 3.72, 15.818], [8.439, 7.991, 21.553], [2.346, 1.944, 14.048], [0.551, 4.926, 17.781], [6.254, 1.965, 16.97], [1.324, 6.273, 18.751], [10.213, 7.606, 17.116], [4.729, 8.077, 14.533], [2.868, 0.971, 19.262], [5.428, 4.752, 19.874], [6.872, 9.529, 21.789], [4.17, 6.015, 17.88], [8.274, 8.374, 12.262]]}, "run_times": ["melt and quench of 2 cells with the learned potential PET-MAD, 64 runs (173 atoms): 2,351 to 5,609 s each on 4 vCPUs (AMD EPYC, Intel Xeon).", "r²SCAN relaxation, 127 runs (173 atoms): 161 to 933 s each on 16 vCPUs (AMD EPYC, Intel Xeon).", "HSE06 single point, 4 runs (173 atoms): 524 to 1,061 s each on 16 vCPUs (AMD EPYC, Intel Xeon)."]}